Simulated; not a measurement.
{"formula": "GeSi2O6", "space_group": "C2/c", "property": "electric field gradients and quadrupole couplings", "method": {"name": "r²SCAN", "program": "dft", "known_error": "In our tests on 74 crystals, 83 quadrupole couplings of various elements lay typically 10% from the measured ones, and within 25% four times in five, though small ones can be far off."}, "notes": ["The gradients are for atoms at rest. Vzz is the tensor's principal value of largest size. A coupling is the size of eQVzz/h, for the isotope's tabulated quadrupole moment Q (Stone, IAEA, INDC(NDS)-0833, 2021). A site's number counts its element's sites in the structure's order.", "The remaining notes are on the crystal's structure and ground state.", "The gap in r²SCAN is typically 20 to 30% too narrow, by our tests."], "caution": "Some of these results are doubtful; see the notes after them.", "structure": {"cell": {"a": 10.458, "b": 10.708, "c": 5.206, "beta": 120.45}, "sites": [["Ge", "4e", 0, 0.2083, 0.25], ["Si", "8f", 0.2111, 0.4201, 0.2918], ["O", "8f", 0.1147, 0.1154, 0.5543], ["O", "8f", 0.1092, 0.2965, 0.1541], ["O", "8f", 0.1734, 0.4812, 0.5297]], "relaxed_in": "r²SCAN", "starting_structure": "a calculated one from the Alexandria database"}, "values": {"sites": {"Ge": {"Vzz_1e21_V_per_m2": -3.24, "asymmetry": 0.86, "isotope": "73Ge", "quadrupole_coupling_size_MHz": 15.3, "highest_NQR_line_MHz": 2.4}, "Si": {"Vzz_1e21_V_per_m2": 0.6, "asymmetry": 0.56}, "O1": {"Vzz_1e21_V_per_m2": 10.9, "asymmetry": 0.36, "Vzz_axis": "at 32° to its shortest bond (to Si)", "isotope": "17O", "quadrupole_coupling_size_MHz": 6.78, "highest_NQR_line_MHz": 1.98}, "O2": {"Vzz_1e21_V_per_m2": 11.0, "asymmetry": 0.31, "Vzz_axis": "at 31° to its shortest bond (to Si)", "isotope": "17O", "quadrupole_coupling_size_MHz": 6.84, "highest_NQR_line_MHz": 2.01}, "O3": {"Vzz_1e21_V_per_m2": 9.31, "asymmetry": 0.12, "Vzz_axis": "at 15° to its shortest bond (to Si)", "isotope": "17O", "quadrupole_coupling_size_MHz": 5.76, "highest_NQR_line_MHz": 1.72}}}, "ground_state": {"method": "r²SCAN", "program": "dft", "energy_above_hull_meV_per_atom": 42, "magnetic_order": "none"}, "notes_on_the_results": {"notes": ["By Löwdin's projections, O1's p orbital along the axis of Vzz holds 1.53 electrons, and the two across it 1.80 each on average; O2's p orbital along the axis of Vzz holds 1.53 electrons, and the two across it 1.81 each on average; O3's p orbital along the axis of Vzz holds 1.59 electrons, and the two across it 1.82 each on average. These counts move charge from anions to cations, so they compare only between sites with like neighbours, and to about 0.03 electron. They can explain a change of tens of percent in a gradient, but no smaller one.", "Where the asymmetry is near 1, Vzz's sign and axis say little.", "The remaining notes are on the crystal's structure and ground state.", "The crystal's relaxation moved far from the starting structure."]}, "run_times": {"this_property": ["r²SCAN single point with electric field gradients (18 atoms, 168 k-points): 14 s on 16 vCPUs (AMD EPYC).", "r²SCAN single point (18 atoms, 168 k-points): 7 s on 16 vCPUs (AMD EPYC).", "Together these used 5.6 vCPU-minutes."]}}